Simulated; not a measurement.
{"formula": "K9Fe2S7", "space_group": "P2_13", "property": "surface energy and band edges", "of": {"face": "(1 1 0)", "termination": "half a plane of S, with half a plane of K at 0.15 Å, half a plane of S at 0.26 Å and K at 0.40 Å beneath it as cut"}, "method": {"name": "r²SCAN+rVV10 on a slab", "program": "dft"}, "notes": ["The cut isn't flat, but goes round some atoms.", "The cut breaks 18.0 K–S (3.11 to 3.76 Å) bonds per nm², for the two new faces together.", "The slab is bare and stoichiometric. A learned potential (PET-OMat) chose its cut and starting positions, from which r²SCAN+rVV10 relaxed it.", "The remaining notes are on the crystal's structure and ground state.", "Without a U, the gap in r²SCAN+rVV10 of a compound with moments on an open d shell can be several times too narrow.", "r²SCAN+rVV10 can choose the wrong magnetic order, or give one to a crystal that really has none."], "caution": "Some of these results are doubtful; see the notes after them.", "structure": {"cell": {"a": 12.547}, "sites": [["K", "4a", 0.0099, 0.0099, 0.0099], ["K", "4a", 0.1917, 0.1917, 0.1917], ["K", "4a", 0.8331, 0.8331, 0.8331], ["K", "12b", 0.0437, 0.7925, 0.5724], ["K", "12b", 0.0508, 0.7491, 0.0825], ["Fe", "4a", 0.3502, 0.3502, 0.3502], ["Fe", "4a", 0.6785, 0.6785, 0.6785], ["S", "4a", 0.4581, 0.4581, 0.4581], ["S", "12b", 0.0599, 0.6893, 0.3253], ["S", "12b", 0.0827, 0.819, 0.8366]], "relaxed_in": "r²SCAN+rVV10", "starting_structure": "a calculated one from the Materials Project", "slab": {"atoms": 144, "thickness_A": 17.7, "surface_cell": {"a": 12.55, "b": 17.74, "gamma": 90.0}}}, "values": {"surface_energy_J_per_m2": null, "ionisation_energy_eV": null, "electron_affinity_eV": null}, "ground_state": {"method": "r²SCAN+rVV10", "program": "dft", "energy_above_hull_meV_per_atom": 0, "magnetic_order": "antiferromagnetic"}, "notes_on_the_results": {"notes": ["More than 3.5 Å below the face, neighbouring atoms move 0.5 Å against each other as the slab relaxes, so it may no longer be a piece of this crystal. So its figures are unreliable, and none is given as a value."], "on_the_method": {"known_error": "None applies, since it gives no value."}}, "run_times": {"this_property": ["The learned potential PET-OMat, first guess at the structure, which DFT may not use (72 atoms): 9 s on 4 vCPUs (AMD EPYC).", "The learned potential PET-OMat, screening and relaxations of candidate slabs, 6 runs: from 8 s (at most 96 atoms) to 10 min (at most 200 atoms, 5 faces) on 16 vCPUs, summing to 20 min.", "r²SCAN+rVV10 relaxation in a fixed cell, 4 runs (spin-polarised, cell with vacuum): from 3.3 min (72 atoms, 4 k-points, 6 steps) to 8.6 min (144 atoms, 2 k-points, 6 steps) on 16 vCPUs, summing to 23 min.", "r²SCAN+rVV10 relaxation in a fixed cell (216 atoms, 4 k-points, spin-polarised, cell with vacuum, 7 steps): 16 min on 32 vCPUs (Intel Xeon).", "r²SCAN+rVV10 single point, 8 runs (spin-polarised): from 41 s (72 atoms, 2×2×2 k-mesh) to 6.3 min (144 atoms, 6 k-points, cell with vacuum) on 16 vCPUs, summing to 23 min.", "r²SCAN+rVV10 single point, 3 runs (216 atoms, spin-polarised, cell with vacuum): from 8.2 min to 29 min (both of those: 4 k-points) on 32 vCPUs, summing to 46 min.", "r²SCAN+rVV10 single point with band energies, 2 runs (4 k-points, spin-polarised): 28 s (72 atoms, bands at 1 k-point) and 15 min (144 atoms, bands at 14 k-points, cell with vacuum) on 16 vCPUs.", "r²SCAN+rVV10 single point with band energies (216 atoms, 6 k-points, bands at 12 k-points, spin-polarised, cell with vacuum): 25 min on 32 vCPUs (Intel Xeon).", "HSE06 single point with band energies (72 atoms, 4 k-points, bands at 1 k-point, spin-polarised): 2.4 min on 32 vCPUs (Intel Xeon).", "HSE06 single point (72 atoms, 1 k-point, spin-polarised, cell with vacuum): 2.9 min on 16 vCPUs (Intel Xeon).", "r²SCAN+rVV10 single point, out of memory, 2 runs (216 atoms, 16 k-points, spin-polarised, cell with vacuum): 19 to 22 s each on 16 vCPUs.", "Together these used 70 vCPU-hours.", "These runs were for 5 cuts of its faces together."]}}